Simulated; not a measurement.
{"formula": "HgBeS2", "space_group": "I-42d", "property": "point defect", "of": {"defect": "interstitial S"}, "method": {"name": "HSE06 supercell at one k-point, with the atoms held where r²SCAN left them after a search in PBEsol, and corrected for its size", "program": "VASP 6.6.1, with our DFT code for the band gap and the permittivities, and pydefect 0.10.1 for the correction"}, "notes": ["Charges from +4 to −2 were calculated, in a supercell of 48 atoms whose images lie 10.1 Å apart. There, at one mean-value k-point, away from Γ, VASP relaxed 23 defect structures with PBEsol, and then, with r²SCAN, the best at each charge that the defect held. A relaxation stops, often at its first step in the second functional, once it is predicted to gain under 4 meV more in the first or 8 meV in the second, and that gain is counted. One that runs out of steps may have up to 50 meV left. The size correction (after Kumagai and Oba) uses a static permittivity of 12.8 to 19.1 by axis.", "VASP then ran HSE06 on seven of the defect's structures and on the perfect cell, with the atoms held. Those are the states that were stable in r²SCAN or might become so, and the hybrid hasn't tested any other charge. The valence-band top is the perfect cell's highest level, moved by r²SCAN's step from its k-point to the true top, and the gap of 2.5 eV is HSE06's by our DFT code. These values leave out spin–orbit coupling, which hardly changes the ground state's gap.", "Each charge's spin was chosen at a k-point that splits degenerate levels, and in PBEsol unless another came close there, so a higher one may be the true one. Only its likeliest places were calculated, so a lower one may have been missed. Only the nearest neighbours are listed, so longer bonds may be left out.", "The remaining notes are on the crystal's structure and ground state.", "The gap in r²SCAN is typically 20 to 30% too narrow, by our tests."], "caution": "Some of these results are doubtful; see the notes after them.", "values": {"host_band_gap_eV": 2.5, "stable_charges": [2, 1, 0], "transition_levels": [{"charges": "+2/+1", "above_valence_band_eV": 0.52, "below_conduction_band_eV": 1.98}, {"charges": "+1/0", "above_valence_band_eV": 0.86, "below_conduction_band_eV": 1.63}]}, "structure": {"cell": {"a": 5.481, "c": 10.228}, "sites": [["Hg", "4a", 0, 0, 0], ["Be", "4b", 0, 0, 0.5], ["S", "8d", 0.3182, 0.25, 0.125]], "relaxed_in": "r²SCAN", "starting_structure": "a calculated one from the Alexandria database"}, "ground_state": {"method": "r²SCAN", "program": "our DFT code", "energy_above_hull_meV_per_atom": 45, "magnetic_order": "none"}, "notes_on_the_results": {"notes": ["As the Fermi level rises through the gap, the defect's charge goes from +2 to +1, then 0. (+2/+1) lies 0.52 eV above the valence-band top and 1.98 eV below the conduction-band bottom. (+1/0) lies 0.86 eV above the valence-band top and 1.63 eV below the conduction-band bottom. No negative state was found to be stable in the gap (though the crossing (0/−2) lies only 0.12 eV inside the conduction band).", "Counting from the valence-band top, the study from r²SCAN's energies, in the same gap, has (+2/+1) at 0.49 eV; (+1/0) at 0.95 eV.", "At a charge of 0, it has 1 S at 2.01 Å and 1 Be at 2.05 Å, and one S atom has moved 1.0 Å away from it. At a charge of +1, with one unpaired electron and 66% of the atoms' spin on two S, it has 1 S at 1.95 Å and 1 Be at 2.08 Å, and one S atom has moved 0.9 Å away from it. At a charge of +2, it has 2 S at 2.05 to 2.15 Å, and one Hg atom has moved 1.2 Å away from it.", "HSE06 often makes so wide a gap too narrow, by a few tenths of an eV or, in the widest, by over 2 eV, so levels may lie further from one edge or both than is given, and one just inside the true gap may be missed."], "on_the_method": {"known_error": "This sort of defect wasn't checked systematically, but donors' levels deeper than 0.1 eV were 0.3 eV from measured ones on average, and anion vacancies' 0.5 eV."}}, "run_times": {"this_property": ["Our DFT code, r²SCAN single point (8 atoms, 75 k-points): 5 s on 4 vCPUs (Intel Xeon).", "Our DFT code, HSE06 single point with band energies (8 atoms, 75 k-points, bands at 1 k-point): 31 s on 16 vCPUs (Intel Xeon).", "Our DFT code, r²SCAN single point with band energies (8 atoms, 147 k-points, bands at 4 k-points): 4 s on 4 vCPUs (AMD EPYC 9R45).", "Our DFT code, r²SCAN DFPT Γ-point phonons, permittivity and Born charges with their ground state (8 atoms, 5×5×5 k-mesh, further k-points of its own for the field's response): 23 s on 16 vCPUs (AMD EPYC).", "Our DFT code, r²SCAN DFPT Γ-point phonons with their ground state (8 atoms, 432 k-points): 28 s on 16 vCPUs (AMD EPYC).", "pydefect, finite-size charge corrections, 37 runs: 1 to 4 s each on 4 vCPUs, summing to 88 s.", "Its runs, timed or not, include those on the perfect crystal, and the semilocal search for the defect's structures."]}}